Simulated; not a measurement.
{"formula": "Ba2Pt6InGa", "space_group": "R-3m", "property": "electric field gradients and quadrupole couplings", "method": {"name": "r²SCAN", "program": "dft", "known_error": "These runs use's own PAW data, which differ from the ground state's."}, "notes": ["The gradients are for atoms at rest. Vzz is the tensor's principal value of largest size. A coupling is the size of eQVzz/h, for the isotope's tabulated quadrupole moment Q (Stone, IAEA, INDC(NDS)-0833, 2021).", "Spin–orbit coupling is left out, which can move the gradients at and beside Pt and In. In our tests it moved some heavy elements' by next to nothing, and Bi's in Bi₂Se₃ by over half.", "We haven't compared a gradient at Pt with measurement, so the known error doesn't cover it."], "caution": "Some of these results are doubtful; see the notes after them.", "structure": {"cell": {"a": 6.827, "c": 17.171}, "sites": [["Ba", "6c", 0, 0, 0.2921], ["Pt", "18h", 0.1325, 0.8675, 0.1265], ["In", "3a", 0, 0, 0], ["Ga", "3b", 0, 0, 0.5]], "relaxed_in": "r²SCAN", "starting_structure": "a calculated one from the Alexandria database"}, "values": {"sites": {"Ba": {"Vzz_1e21_V_per_m2": -6.94, "asymmetry": 0.01, "isotope": "137Ba", "quadrupole_coupling_size_MHz": 39.6, "highest_NQR_line_MHz": 19.8}, "Pt": {"Vzz_1e21_V_per_m2": 25.9, "asymmetry": 0.66}, "In": {"Vzz_1e21_V_per_m2": -23.0, "asymmetry": 0.0, "isotope": "115In", "quadrupole_coupling_size_MHz": 430, "highest_NQR_line_MHz": 71.6}, "Ga": {"Vzz_1e21_V_per_m2": 14.9, "asymmetry": 0.0, "isotope": "69Ga", "quadrupole_coupling_size_MHz": 61.6, "highest_NQR_line_MHz": 30.8}}}, "ground_state": {"method": "r²SCAN", "program": "dft", "energy_above_hull_meV_per_atom": 73, "magnetic_order": "none"}, "notes_on_the_results": {"notes": ["By Löwdin's projections in the DFT code, Pt's d orbitals hold 9.09 electrons, and dxy + dx²−y² − (dxz + dyz)/2 − dz² is −0.14, with z along the axis of Vzz. These counts move charge from anions to cations, so they compare only between sites with like neighbours, and to about 0.03 electron. A positive imbalance makes Vzz more positive, but uneven p orbitals, which aren't counted, often outweigh it.", "The gradient at Pt is what is left of large parts that cancel.", "At Ba, In and Ga, a coarser mesh of k-points may change the gradient by up to a quarter, or by 0.04 × 10²¹ V/m² where it is small.", "The remaining notes are on the crystal's structure and ground state.", "The crystal's relaxation began in space group C2/m with 10 atoms in the primitive cell, and ended within 0.03 Å of the higher symmetry of space group R-3m."]}, "run_times": {"this_property": ["r²SCAN single point with electric field gradients (10 atoms, 12×12×12 k-mesh): 39 s on 16 vCPUs (AMD EPYC).", "r²SCAN single point with electric field gradients on a coarser k-mesh as a check (10 atoms, 864 k-points): 1.7 min on 4 vCPUs (Intel Xeon).", "r²SCAN single point (10 atoms, 384 k-points): 16 s on 16 vCPUs (AMD EPYC).", "Together these used 22 vCPU-minutes."]}}